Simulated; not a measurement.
{"formula": "La2Ni4ZnSn3", "space_group": "P-4m2", "property": "Bader charges", "method": {"name": "r²SCAN, with Bader's analysis of the density", "program": "our DFT code", "known_error": "In our tests on over 100 crystals, our DFT code's and VASP's mean charges of an element differed by 0.01 e in the median, and by about 0.3 e at most, in perchlorates, where our DFT code's match a calculation with all the electrons."}, "notes": ["Sites are numbered by element in the order of the structure's list, and are given only where an element's atoms differ by 0.05 e or more.", "A Bader charge is not an oxidation state: in a salt it's usually smaller, and in an alloy it also counts how the atoms share the space.", "Our own script averages the atoms' charges, and gives any maximum of the density on a bond between two like atoms of a non-metal or metalloid to those atoms.", "Electrons between the atoms, as in an electride, count as an atom's unless the density has a maximum there.", "The values leave out spin–orbit coupling."], "structure": {"cell": {"a": 4.44, "c": 9.956}, "sites": [["La", "2g", 0, 0.5, 0.2447], ["Ni", "1a", 0, 0, 0], ["Ni", "1b", 0.5, 0.5, 0], ["Ni", "2g", 0, 0.5, 0.6188], ["Zn", "1c", 0.5, 0.5, 0.5], ["Sn", "1d", 0, 0, 0.5], ["Sn", "2g", 0, 0.5, 0.8729]], "relaxed_in": "r²SCAN", "starting_structure": "a calculated one from the Alexandria database"}, "values": {"mean_charges_e": {"La": 1.53, "Ni": -0.58, "Zn": -0.02, "Sn": -0.24}, "charges_of_unlike_sites_e": {"Ni1": -0.51, "Ni2": -0.52, "Ni3": -0.66, "Sn1": -0.2, "Sn2": -0.25}, "mean_basin_volumes_Å3": {"La": 22.2, "Ni": 16.7, "Zn": 16.4, "Sn": 22.8}}, "ground_state": {"method": "r²SCAN", "program": "our DFT code", "energy_above_hull_meV_per_atom": 26, "magnetic_order": "none"}, "run_times": {"this_property": ["Our DFT code, r²SCAN single point with Bader charges (10 atoms, 432 k-points): 43 s on 4 vCPUs (AMD EPYC)."]}}